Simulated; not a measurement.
{"formula": "MgSe2", "space_group": "Pa-3", "property": "effective masses", "method": {"name": "r²SCAN without spin–orbit coupling or phonons, as the bare bands' conductivity masses, averaged over each edge's carriers at 300 K", "program": "The DFT code and BoltzTraP2 26.3.1", "known_error": "In our tests against HSE06 with spin–orbit coupling, r²SCAN's mean masses were 8% off for the electrons of 12 semiconductors and 13% off for the holes of nine, which were mostly too light."}, "notes": ["The distance to the next band is the least at one k-point, among the states within 0.1 eV of the edge.", "Coordinates of k are in the reciprocal axes of the conventional cell.", "The remaining notes are on the crystal's structure and ground state.", "The gap in r²SCAN is typically 20 to 30% too narrow, by our tests."], "values": {"electron_mass_mₑ": 0.78, "electron_density_of_states_mass_mₑ": 3.1, "effective_density_of_conduction_states_at_300_K_per_cm3": 1.4e+20, "conduction_bottom_at": "near k = (0.25, 0.25, 0.25)", "distance_to_the_next_conduction_band_eV": 0.17, "hole_mass_mₑ": 0.86, "hole_density_of_states_mass_mₑ": 3.9, "effective_density_of_valence_states_at_300_K_per_cm3": 1.9e+20, "valence_top_at": "near k = (0.19, 0, 0)", "distance_to_the_next_valence_band_eV": 0.0}, "structure": {"cell": {"a": 6.473}, "sites": [["Mg", "4a", 0, 0, 0], ["Se", "8c", 0.394, 0.394, 0.394]], "relaxed_in": "r²SCAN", "starting_structure": "a calculated one from the Materials Project"}, "ground_state": {"method": "r²SCAN", "program": "dft", "energy_above_hull_meV_per_atom": 0, "magnetic_order": "none"}, "run_times": {"this_property": ["r²SCAN single point with band energies, 2 runs (12 atoms, 32 k-points): 3 s (bands at 1 k-point) and 5 s (bands at 22 k-points) on 4 vCPUs (AMD EPYC).", "r²SCAN single point with band energies, 5 runs (12 atoms, 32 k-points): from 5 s (bands at 82 k-points) to 33 s (bands at 320 k-points) on 16 vCPUs (AMD EPYC), summing to 1.9 min.", "BoltzTraP2, band interpolation and Boltzmann transport (12 atoms, 7 bands, 456 irreducible k-points): 13 s on 4 vCPUs (Intel Xeon).", "Together these used 32 vCPU-minutes."]}}